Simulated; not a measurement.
{"formula": "KZr(HPO4)(PO4)", "space_group": "P2/c", "property": "point defect", "of": {"defect": "Cl on O's site", "site": ["O", "4g", 0.2548, 0.2913, 0.2142]}, "method": {"name": "HSE06 supercell at one k-point, with the atoms held where r²SCAN left them after a search in PBEsol, and corrected for its size", "program": "VASP 6.6.1, with our DFT code for the band gap and the permittivities, and pydefect 0.10.1 for the correction"}, "notes": ["The remaining notes are on the crystal's structure and ground state.", "The gap in r²SCAN is typically 20 to 30% too narrow, by our tests."], "caution": "Some of these results are doubtful; see the notes after them.", "structure": {"cell": {"a": 9.278, "b": 5.382, "c": 16.589, "beta": 114.28}, "sites": [["K", "2e", 0, 0.0244, 0.25], ["K", "2f", 0.5, 0.9381, 0.25], ["Zr", "4g", 0.2527, 0.2256, 0.4982], ["H", "4g", 0.2528, 0.4634, 0.2425], ["P", "4g", 0.1627, 0.2733, 0.111], ["P", "4g", 0.3347, 0.2747, 0.8847], ["O", "4g", 0.0126, 0.2408, 0.4098], ["O", "4g", 0.1942, 0.4925, 0.5698], ["O", "4g", 0.2263, 0.0418, 0.0839], ["O", "4g", 0.254, 0.296, 0.7846], ["O", "4g", 0.2548, 0.2913, 0.2142], ["O", "4g", 0.2639, 0.0554, 0.9161], ["O", "4g", 0.3126, 0.4857, 0.4285], ["O", "4g", 0.4874, 0.2223, 0.5865]], "relaxed_in": "r²SCAN", "starting_structure": "a calculated one from the Materials Project"}, "values": {"host_band_gap_eV": 6.18, "stable_charges": [1, -1], "transition_levels": [{"charges": "+1/-1", "above_valence_band_eV": 4.51, "below_conduction_band_eV": 1.67}]}, "ground_state": {"method": "r²SCAN", "program": "our DFT code", "energy_above_hull_meV_per_atom": 5, "magnetic_order": "none"}, "notes_on_the_results": {"notes": ["Charges from +1 to −1 were calculated, in a supercell of 104 atoms whose images lie 10.7 Å apart. There, at one mean-value k-point, away from Γ, VASP relaxed 13 defect structures with PBEsol, and then, with r²SCAN, the best at each charge that the defect held. A relaxation stops, often at its first step in the second functional, once it is predicted to gain under 4 meV more in the first or 8 meV in the second, and that gain is counted. One that runs out of steps may have up to 50 meV left. The size correction (after Kumagai and Oba) uses a static permittivity of 7.7 to 8.5 by axis. Of three sites it is on the one that is lowest at a charge of +1, by 0.49 and 0.58 eV in PBEsol. Its other charges were started only there, and on another site its levels may differ. Of the eight sites that O has, only three were calculated.", "VASP then ran HSE06 on three of the defect's structures and on the perfect cell, with the atoms held. Those are the states that were stable in r²SCAN or might become so, and the hybrid hasn't tested any other charge. The valence-band top is the perfect cell's highest level, moved by r²SCAN's step from its k-point to the true top, and the gap of 6.2 eV is HSE06's by our DFT code.", "As the Fermi level rises through the gap, the defect's charge goes from +1 to −1. (+1/−1) lies 4.51 eV above the valence-band top and 1.67 eV below the conduction-band bottom. It takes more than one electron at once (negative U), and there the charge 0 lies 0.62 eV higher.", "Counting from the valence-band top, the study from r²SCAN's energies, in the same gap, has (+1/−1) at 4.39 eV.", "At a charge of +1, it has 1 H at 2.01 Å and 1 P at 2.08 Å, where O had 1 H at 1.04 Å and 1 P at 1.57 Å, and lies 0.5 Å off the site, and one H atom has moved 0.8 Å away from the defect's site. At a charge of −1, it has 1 H at 1.77 Å, where O had 1 H at 1.04 Å and 1 P at 1.57 Å (of which 1 P is now 3.11 Å away), and lies 2.0 Å off the site, and one H atom has moved 0.9 Å away from the defect's site.", "At a charge of −1 it has moved so far that it is really an interstitial beside a vacancy. Only the nearest neighbours are listed, so longer bonds may be left out.", "HSE06 often makes so wide a gap too narrow, by a few tenths of an eV or, in the widest, by over 2 eV, so levels may lie further from one edge or both than is given, and one just inside the true gap may be missed."], "on_the_method": {"known_error": "Twenty donors' levels were 0.13 eV from measured ones on average, but the eight deeper than 0.1 eV were 0.3 off and the worst 1.2."}}, "run_times": {"this_property": ["Our DFT code, r²SCAN single point (52 atoms, 12 k-points): 11 s on 16 vCPUs (AMD EPYC).", "Our DFT code, HSE06 single point with band energies (52 atoms, 8 k-points, bands at 3 k-points): 2.7 min on 32 vCPUs (AMD EPYC).", "Our DFT code, r²SCAN single point with band energies (52 atoms, 30 k-points, bands at 4 k-points): 17 s on 16 vCPUs (AMD EPYC).", "Our DFT code, r²SCAN DFPT Γ-point phonons, permittivity and Born charges with their ground state (52 atoms, 12 k-points, further k-points of its own for the field's response): 2.7 min on 16 vCPUs (AMD EPYC).", "pydefect, finite-size charge corrections, 14 runs: 2 to 4 s each on 4 vCPUs, summing to 37 s.", "Its runs, timed or not, include those on the perfect crystal, and the semilocal search for the defect's structures."]}}